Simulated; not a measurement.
{"formula": "Mg3Ir3Cu2B", "space_group": "P-62m", "property": "optical response and colour of a metal", "method": {"name": "r²SCAN", "program": "our DFT code", "known_error": "In our tests on 21 metals, its reflectance near 633 nm missed the measured one by 4 percentage points in the median, but by 19 to 28 in copper, TiN and AuAl₂, and in an earlier test by 38 in VN."}, "notes": ["The spectrum is that of independent particles, without local fields or spin–orbit coupling. The free electrons' damping isn't calculated, but taken as 0.1 eV. The transitions between bands are smeared by 0.1 eV, and their lifetimes, which would smooth peaks and dips, are left out.", "A reflectance is a flat surface's at normal incidence, and the colour is that of its mirror reflection in daylight. They and ε are means over polarisations. The film is free-standing and has that mean ε, and the sunlight is AM1.5G. The sphere is far smaller than the wavelength, and a value for a range is a mean over photon energy. The dip is the lowest clear local minimum from 390 to 750 nm, and its place is only rough.", "r²SCAN puts the filled d bands of Cu too high, so any transitions from them begin too low, in a true metal by some tenths of an eV.", "The lowest plasmon is taken as the first energy at which ε₁ rises through zero with an ε₂ under 2, or under 5 if that zero is sharp. The strongest peak of energy loss can lie far higher. Over 8 eV ε₁ often grazes zero, so the plasmon can be many eV wide, and another zero could have counted. Its energy hasn't been tested against measurement."], "structure": {"cell": {"a": 6.831, "c": 2.954}, "sites": [["Mg", "3f", 0.3912, 0, 0], ["Ir", "3g", 0.7568, 0, 0.5], ["Cu", "2d", "1/3", "2/3", 0.5], ["B", "1a", 0, 0, 0]], "relaxed_in": "r²SCAN", "starting_structure": "a calculated one from the Alexandria database"}, "values": {"unscreened_plasma_energy_of_free_electrons_eV": 4.1, "least_unscreened_plasma_energy_over_polarisations_eV": 3.59, "polarisation_of_plasmon_and_onset": "along c", "lowest_plasmon_eV": 8.16, "interband_onset_eV": null, "reflectance_percent": {"450 nm": 47, "550 nm": 49, "633 nm": 50, "650 nm": 49}, "permittivity_at_633_nm": {"ε1": 1.2, "ε2": 16}, "dip_in_reflectance": {"wavelength_nm": 470, "reflectance_percent": 46}, "interband_ε2": {"0.5 eV": 77, "0.75 eV": 47, "1 eV": 32, "1.25 eV": 21, "1.5 eV": 17, "2 eV": 15, "3 eV": 16, "5 eV": 6.9}, "colour_CIELAB": {"L*": 75, "a*": 0, "b*": 2, "C*": 2}, "sunlight_absorbed_by_an_opaque_piece_percent": 44, "daylight_through_a_10_nm_film_percent": 31, "width_of_hyperbolic_range_eV": 0.0, "absorption_of_a_small_sphere_in_water_um2_per_um3": {"400 to 700 nm": 15, "700 to 1350 nm": 6.9}, "mean_interband_ε2_from_800_to_2500_nm": 36}, "ground_state": {"method": "r²SCAN", "program": "our DFT code", "energy_above_hull_meV_per_atom": 54, "magnetic_order": "none"}, "repeats": [{"of": "a metal's optical spectrum", "report": ["Where the record gives no value, any figure that this repeat has for it isn't a value either.", "Optical spectrum by independent particles, in VASP with r²SCAN, on the structure that r²SCAN relaxed in our DFT code, without local fields or spin–orbit coupling. It takes from our DFT code what the highest bands add to ε₁. The free electrons' damping isn't calculated, but taken as 0.1 eV. VASP smears the transitions by 0.2 eV, against 0.1 in our DFT code, so more of the lowest ones' absorption can show at 0.5 eV.", "The free electrons' plasma energy is 4.06 eV (3.6 across c and 4.9 along c). The plasmon is given for light polarised along c, where the crystal conducts best. That polarisation's ε₁ first rises through zero at 1.26 eV, but with an ε₂ of 12 that is too damped to count as a plasmon. The lowest zero that is sharp, or has little loss, is the plasmon at 19.03 eV.", "The transitions between bands give a mean ε₂ of 66 at 0.5 eV, 33 at 1 eV, 15 at 2 eV, 16 at 3 eV and 7.0 at 5 eV. Up to 8 eV, it has a peak of 67 at 0.4 eV. For light polarised along c, their ε₂ is already over 1 at 0.3 eV, the lowest energy that is looked at, so no onset is given. A clear window, in which it stays under 1 just above the plasmon, is looked for only where the plasmon lies under 5 eV.", "At 633 nm (1.96 eV) the mean ε is 1.6 + 15i, which carries no surface plasmon at this wavelength, so that the quality −ε₁/ε₂ counts as 0, and a flat surface reflects 49%, as a mean over polarisations. By axis, ε is −3.2 + 18i across c and 11 + 9.0i along c. By axis it reflects 56% across c and 36% along c, a contrast of 19 points by the unrounded values.", "It reflects 47% at 450 nm, 49% at 550 nm and 49% at 650 nm. In daylight that is a lightness L* of 75, with a* = 0 (red is positive and green negative) and b* = 2 (yellow is positive and blue negative), for a chroma of 2.", "An opaque piece absorbs 44% of sunlight (AM1.5G), and a free film 10 nm thick, with its ε averaged over directions, would pass 31% of daylight.", "A sphere of it in water, far smaller than the wavelength, has a cross-section for absorption, in μm² for each μm³, of 15 from 400 to 700 nm and 6.7 from 700 to 1350 nm, as means over photon energy. It has no strong, clear peak between 0.5 and 5 eV, but rises to 67 by 5 eV. The sphere's plasmon needs ε₁ near −3.5 and a small ε₂.", "From 800 to 2500 nm the transitions between bands give a mean ε₂ of 35. Within that range their ε₂ is 66 at 0.5 eV, 48 at 0.75 eV, 33 at 1 eV, 23 at 1.25 eV and 17 at 1.5 eV.", "From 5.25 eV to 6.63 eV, ε₁ is negative for one polarisation and positive for another, and that is the widest of several such stretches. But to count as hyperbolic it has to be larger in size than ε₂ in both, and no such range is 0.05 eV wide. Within that stretch it comes nearest at 6.06 eV, where ε is 1.3 + 6.4i across c and −2.5 + 4.5i along c.", "These values are from the mean of the spectra on several k-meshes, whose plasma energies are 4.0, 4.1 and 4.1 eV."]}], "notes_on_the_results": {"notes": ["The free electrons' plasma energy is 4.10 eV (3.6 across c and 5.0 along c). The plasmon is given for light polarised along c, where the crystal conducts best. That polarisation's ε₁ first rises through zero at 1.28 eV, but with an ε₂ of 12 that is too damped to count as a plasmon. The lowest zero that is sharp, or has little loss, is the plasmon at 8.16 eV.", "Up to 8 eV, the mean ε₂ of the transitions between bands has local peaks of 80 at 0.5 eV and 17 at 2.8 eV. For light polarised along c, the ε₂ of the transitions between bands is already over 1 at 0.3 eV, the lowest energy that is looked at, so no onset is given. A clear window, in which it stays under 1 just above the plasmon, is looked for only where the plasmon lies under 5 eV.", "At 633 nm, by axis, ε is −3.6 + 19i across c and 11 + 8.2i along c. Depending on the polarisation, it reflects 57% across c and 35% along c, a contrast of 22 points.", "The absorption of a small sphere of it in water has no strong, clear peak between 0.5 and 5 eV, but rises to 68 μm² per μm³ by 5 eV. The sphere's plasmon needs ε₁ near −3.5 and a small ε₂.", "From 5.20 eV to 6.46 eV, ε₁ is negative for one polarisation and positive for another, and that is the widest of several such stretches. But to count as hyperbolic it has to be larger in size than ε₂ in both, and no such range is 0.05 eV wide. Within that stretch it comes nearest at 6.08 eV, where ε is 1.7 + 6.3i across c and −2.3 + 4.2i along c."]}, "run_times": {"this_property": ["Our DFT code, r²SCAN single point with independent-particle optics (9 atoms, 735 k-points, 116 bands, k·p interpolation between the k-points): 87 s on 4 vCPUs (AMD EPYC)."]}}